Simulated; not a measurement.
{"series": "Water molecules in amorphous In–Ga–Zn oxides with Ga:Zn = 1:1", "what_changes": "In's share of the cations, and the rate of cooling where the members' names differ in it", "about": "These values are gathered from the members' own records, and the series may have further members that aren't given here. A pair of members is compared in the methods that have both. The methods disagree on it if two put it in opposite orders, each by more than any stated margin, and it's otherwise too close to tell if one is within that margin. Signs are counted likewise. A percentage is null where the mean size is within the margin. Agreement between methods doesn't show that they're right.", "quantities": [{"quantity": "the mean over sites of the formation energy at charge 0, as two hydroxyls, in eV", "methods_and_checks": ["Plane-wave PAW DFT in our DFT code, in periodic amorphous cells of about 72 metal atoms that a learned potential quenched and r²SCAN relaxed. r²SCAN found the structures, and the hybrids are single points there. DD-PBE0 has 1/ε∞ of exact exchange, and HISS is a double range-separated hybrid. Each site is an O that was chosen beside its cell's widest void. \"HSE06, relaxed\" is no single point, but has each structure converged again in HSE06. At each charge DFT relaxed starting structures about the site. Where a first round of those gave a form of the wanted sort, with an even number of electrons, a learned potential proposed more. The lowest form of that sort was taken, which needn't be the lowest in the cell. Where hops were searched, it then settled, step by step, into any lower minimum that it reaches with its charge kept, either over less than 0.2 eV or, if that minimum is no hop away, by a way no higher than its lowest hop. The film wasn't annealed about it. Only the neutral molecule was searched, whole or split into two hydroxyls. For those, each H in turn was also tried on every O within 6 Å of the chosen one, so they needn't be neighbours. The first starts lay within about 3.5 Å of the chosen O, and were followed wherever they relaxed to. No dispersion correction was added, which would lower a molecule's energy in the film. Its turning and rattling are treated as harmonic vibrations, which is crude in a wide void. A formation energy counts from the free molecule at rest. A site that has no such form, as one that traps nothing, has no value. Two sites that lead to one form count once. The methods share their sites, so they can agree on a difference that is only the sites' scatter. At 30 sites of ten such defects in three compositions, r²SCAN's search was repeated with up to twice the starts and other random shakes. Of their 55 forms, 51 kept their energy within 0.05 eV. The other four differed by 0.3 to 0.5 eV (20 to 35% of r²SCAN's mean gap), two each way, so a search can miss a lower form. In cells four times as large, relaxed again in r²SCAN at the lower cutoff and with no new search, 55 formation energies moved by 0.13 eV, and 39 levels by 0.12 (root mean squares; both about 9% of that gap). Those of charged added O, of two holes and of two trapped electrons moved by up to 0.5. At the same structures, 16 r²SCAN levels differed in VASP by 0.04 eV, and 47 formation energies by 0.08 (root mean squares; 3 and 6% of that gap). No energy or level of this defect in an amorphous film was compared with a measurement, so those and their trends with composition are unchecked. In crystals, the enthalpies of making Zn(OH)₂, GaOOH and In(OH)₃ from their metals' oxides and water vapour were compared with measured ones, at 298 K and with r²SCAN's harmonic modes. HSE06's were 20% off (0.14 eV for each H₂O; a root mean square), within our bar of 0.2 eV, DD-PBE0's 19%, HISS's 18% and r²SCAN's 6%. HSE06's changes between metals were off by 97% of the measured changes (0.2 eV), which misses our bar of 50%, mostly as it binds GaOOH's water too weakly. The other hybrids' were about as far off, and r²SCAN's by 25%."], "members": [{"member": "In:Ga:Zn = 0:1:1, cooled at 10 K/ps", "note": "Over 8 of 8 sites, with a standard error of about 0.16.", "r²SCAN": -1.0, "HSE06": -0.69, "DD-PBE0": -0.76, "HISS": -0.85, "HSE06, relaxed": -0.69}, {"member": "In:Ga:Zn = 1:1:1, cooled at 10 K/ps", "note": "Over 8 of 8 sites, with a standard error of about 0.11.", "r²SCAN": -1.14, "HSE06": -0.83, "DD-PBE0": -0.87, "HISS": -0.98, "HSE06, relaxed": -0.83}, {"member": "In:Ga:Zn = 2:1:1, cooled at 10 K/ps", "note": "Over 8 of 8 sites, with a standard error of about 0.10.", "r²SCAN": -1.2, "HSE06": -0.9, "DD-PBE0": -0.94, "HISS": -1.08}, {"member": "In:Ga:Zn = 3:1:1, cooled at 10 K/ps", "note": "Over 8 of 8 sites, with a standard error of about 0.09.", "r²SCAN": -1.17, "HSE06": -0.9, "DD-PBE0": -0.93, "HISS": -1.12, "HSE06, relaxed": -0.9}, {"member": "In:Ga:Zn = 4:1:1, cooled at 10 K/ps", "note": "Over 6 of 7 sites, with a standard error of about 0.18.", "r²SCAN": -1.4, "HSE06": -1.16, "DD-PBE0": -1.19, "HISS": -1.45, "HSE06, relaxed": -1.14}, {"member": "In:Ga:Zn = 10:1:1, cooled at 30 K/ps", "note": "Over 7 of 7 sites, with a standard error of about 0.08.", "r²SCAN": -1.53, "HSE06": -1.2, "DD-PBE0": -1.22, "HISS": -1.39, "HSE06, relaxed": -1.19}], "agreement": {"margin": 0.26, "all methods": {"on_each_member's_sign": {"agree": 6, "disagree": 0}, "on_each_pair's_order": {"agree": 5, "disagree": 0, "too_close_to_tell": 10}}, "HSE06 against r²SCAN": {"on_each_member's_sign": {"agree": 6, "disagree": 0}, "on_each_pair's_order": {"agree": 5, "disagree": 0, "too_close_to_tell": 10}, "mean_difference": 0.293, "mean_absolute_difference_as_percent_of_the_mean_size": 23.7, "mean_absolute_difference_in_changes_between_members_as_percent_of_their_mean_size": null}, "DD-PBE0 against r²SCAN": {"on_each_member's_sign": {"agree": 6, "disagree": 0}, "on_each_pair's_order": {"agree": 5, "disagree": 0, "too_close_to_tell": 10}, "mean_difference": 0.255, "mean_absolute_difference_as_percent_of_the_mean_size": 20.6, "mean_absolute_difference_in_changes_between_members_as_percent_of_their_mean_size": null}, "HISS against r²SCAN": {"on_each_member's_sign": {"agree": 6, "disagree": 0}, "on_each_pair's_order": {"agree": 5, "disagree": 0, "too_close_to_tell": 10}, "mean_difference": 0.095, "mean_absolute_difference_as_percent_of_the_mean_size": 9.0, "mean_absolute_difference_in_changes_between_members_as_percent_of_their_mean_size": null}, "HSE06, relaxed against r²SCAN": {"on_each_member's_sign": {"agree": 5, "disagree": 0}, "on_each_pair's_order": {"agree": 4, "disagree": 0, "too_close_to_tell": 6}, "mean_difference": 0.298, "mean_absolute_difference_as_percent_of_the_mean_size": 23.9, "mean_absolute_difference_in_changes_between_members_as_percent_of_their_mean_size": 15.2}}}, {"quantity": "the mean over sites of the formation energy at charge 0, as a whole molecule, in eV", "methods_and_checks": ["Plane-wave PAW DFT in our DFT code, in periodic amorphous cells of about 72 metal atoms that a learned potential quenched and r²SCAN relaxed. r²SCAN found the structures, and the hybrids are single points there. DD-PBE0 has 1/ε∞ of exact exchange, and HISS is a double range-separated hybrid. Each site is an O that was chosen beside its cell's widest void. \"HSE06, relaxed\" is no single point, but has each structure converged again in HSE06. At each charge DFT relaxed starting structures about the site. Where a first round of those gave a form of the wanted sort, with an even number of electrons, a learned potential proposed more. The lowest form of that sort was taken, which needn't be the lowest in the cell. Where hops were searched, it then settled, step by step, into any lower minimum that it reaches with its charge kept, either over less than 0.2 eV or, if that minimum is no hop away, by a way no higher than its lowest hop. The film wasn't annealed about it. Only the neutral molecule was searched, whole or split into two hydroxyls. For those, each H in turn was also tried on every O within 6 Å of the chosen one, so they needn't be neighbours. The first starts lay within about 3.5 Å of the chosen O, and were followed wherever they relaxed to. No dispersion correction was added, which would lower a molecule's energy in the film. Its turning and rattling are treated as harmonic vibrations, which is crude in a wide void. A formation energy counts from the free molecule at rest. A site that has no such form, as one that traps nothing, has no value. Two sites that lead to one form count once. The methods share their sites, so they can agree on a difference that is only the sites' scatter. At 30 sites of ten such defects in three compositions, r²SCAN's search was repeated with up to twice the starts and other random shakes. Of their 55 forms, 51 kept their energy within 0.05 eV. The other four differed by 0.3 to 0.5 eV (20 to 35% of r²SCAN's mean gap), two each way, so a search can miss a lower form. In cells four times as large, relaxed again in r²SCAN at the lower cutoff and with no new search, 55 formation energies moved by 0.13 eV, and 39 levels by 0.12 (root mean squares; both about 9% of that gap). Those of charged added O, of two holes and of two trapped electrons moved by up to 0.5. At the same structures, 16 r²SCAN levels differed in VASP by 0.04 eV, and 47 formation energies by 0.08 (root mean squares; 3 and 6% of that gap). No energy or level of this defect in an amorphous film was compared with a measurement, so those and their trends with composition are unchecked. In crystals, the enthalpies of making Zn(OH)₂, GaOOH and In(OH)₃ from their metals' oxides and water vapour were compared with measured ones, at 298 K and with r²SCAN's harmonic modes. HSE06's were 20% off (0.14 eV for each H₂O; a root mean square), within our bar of 0.2 eV, DD-PBE0's 19%, HISS's 18% and r²SCAN's 6%. HSE06's changes between metals were off by 97% of the measured changes (0.2 eV), which misses our bar of 50%, mostly as it binds GaOOH's water too weakly. The other hybrids' were about as far off, and r²SCAN's by 25%."], "members": [{"member": "In:Ga:Zn = 0:1:1, cooled at 10 K/ps", "note": "Over 8 of 8 sites, with a standard error of about 0.07.", "r²SCAN": -0.66, "HSE06": -0.34, "DD-PBE0": -0.38, "HISS": -0.44, "HSE06, relaxed": -0.34}, {"member": "In:Ga:Zn = 1:1:1, cooled at 10 K/ps", "note": "Over 8 of 8 sites, with a standard error of about 0.08.", "r²SCAN": -0.81, "HSE06": -0.49, "DD-PBE0": -0.52, "HISS": -0.58, "HSE06, relaxed": -0.49}, {"member": "In:Ga:Zn = 2:1:1, cooled at 10 K/ps", "note": "Over 8 of 8 sites, with a standard error of about 0.15.", "r²SCAN": -0.68, "HSE06": -0.38, "DD-PBE0": -0.4, "HISS": -0.48, "HSE06, relaxed": -0.37}, {"member": "In:Ga:Zn = 3:1:1, cooled at 10 K/ps", "note": "Over 8 of 8 sites, with a standard error of about 0.10.", "r²SCAN": -0.74, "HSE06": -0.42, "DD-PBE0": -0.44, "HISS": -0.5, "HSE06, relaxed": -0.42}, {"member": "In:Ga:Zn = 4:1:1, cooled at 10 K/ps", "note": "Over 6 of 7 sites, with a standard error of about 0.12.", "r²SCAN": -0.8, "HSE06": -0.48, "DD-PBE0": -0.5, "HISS": -0.6, "HSE06, relaxed": -0.48}, {"member": "In:Ga:Zn = 10:1:1, cooled at 30 K/ps", "note": "Over 6 of 7 sites, with a standard error of about 0.16.", "r²SCAN": -0.77, "HSE06": -0.48, "DD-PBE0": -0.49, "HISS": -0.6, "HSE06, relaxed": -0.48}], "agreement": {"margin": 0.23, "all methods": {"on_each_member's_sign": {"agree": 6, "disagree": 0}, "on_each_pair's_order": {"agree": 0, "disagree": 0, "too_close_to_tell": 15}}, "HSE06 against r²SCAN": {"on_each_member's_sign": {"agree": 6, "disagree": 0}, "on_each_pair's_order": {"agree": 0, "disagree": 0, "too_close_to_tell": 15}, "mean_difference": 0.312, "mean_absolute_difference_as_percent_of_the_mean_size": 41.9, "mean_absolute_difference_in_changes_between_members_as_percent_of_their_mean_size": null}, "DD-PBE0 against r²SCAN": {"on_each_member's_sign": {"agree": 6, "disagree": 0}, "on_each_pair's_order": {"agree": 0, "disagree": 0, "too_close_to_tell": 15}, "mean_difference": 0.288, "mean_absolute_difference_as_percent_of_the_mean_size": 38.8, "mean_absolute_difference_in_changes_between_members_as_percent_of_their_mean_size": null}, "HISS against r²SCAN": {"on_each_member's_sign": {"agree": 6, "disagree": 0}, "on_each_pair's_order": {"agree": 0, "disagree": 0, "too_close_to_tell": 15}, "mean_difference": 0.21, "mean_absolute_difference_as_percent_of_the_mean_size": 28.3, "mean_absolute_difference_in_changes_between_members_as_percent_of_their_mean_size": null}, "HSE06, relaxed against r²SCAN": {"on_each_member's_sign": {"agree": 6, "disagree": 0}, "on_each_pair's_order": {"agree": 0, "disagree": 0, "too_close_to_tell": 15}, "mean_difference": 0.313, "mean_absolute_difference_as_percent_of_the_mean_size": 42.2, "mean_absolute_difference_in_changes_between_members_as_percent_of_their_mean_size": null}}}, {"quantity": "the mean over sites of the energy of the lowest two hydroxyls over the lowest whole molecule's, in eV", "methods_and_checks": ["Plane-wave PAW DFT in our DFT code, in periodic amorphous cells of about 72 metal atoms that a learned potential quenched and r²SCAN relaxed. r²SCAN found the structures, and the hybrids are single points there. DD-PBE0 has 1/ε∞ of exact exchange, and HISS is a double range-separated hybrid. Each site is an O that was chosen beside its cell's widest void. \"HSE06, relaxed\" is no single point, but has each structure converged again in HSE06. At each charge DFT relaxed starting structures about the site. Where a first round of those gave a form of the wanted sort, with an even number of electrons, a learned potential proposed more. The lowest form of that sort was taken, which needn't be the lowest in the cell. Where hops were searched, it then settled, step by step, into any lower minimum that it reaches with its charge kept, either over less than 0.2 eV or, if that minimum is no hop away, by a way no higher than its lowest hop. The film wasn't annealed about it. Only the neutral molecule was searched, whole or split into two hydroxyls. For those, each H in turn was also tried on every O within 6 Å of the chosen one, so they needn't be neighbours. The first starts lay within about 3.5 Å of the chosen O, and were followed wherever they relaxed to. No dispersion correction was added, which would lower a molecule's energy in the film. Its turning and rattling are treated as harmonic vibrations, which is crude in a wide void. A formation energy counts from the free molecule at rest. A site that has no such form, as one that traps nothing, has no value. Two sites that lead to one form count once. The methods share their sites, so they can agree on a difference that is only the sites' scatter. At 30 sites of ten such defects in three compositions, r²SCAN's search was repeated with up to twice the starts and other random shakes. Of their 55 forms, 51 kept their energy within 0.05 eV. The other four differed by 0.3 to 0.5 eV (20 to 35% of r²SCAN's mean gap), two each way, so a search can miss a lower form. In cells four times as large, relaxed again in r²SCAN at the lower cutoff and with no new search, 55 formation energies moved by 0.13 eV, and 39 levels by 0.12 (root mean squares; both about 9% of that gap). Those of charged added O, of two holes and of two trapped electrons moved by up to 0.5. At the same structures, 16 r²SCAN levels differed in VASP by 0.04 eV, and 47 formation energies by 0.08 (root mean squares; 3 and 6% of that gap). No energy or level of this defect in an amorphous film was compared with a measurement, so those and their trends with composition are unchecked. In crystals, the enthalpies of making Zn(OH)₂, GaOOH and In(OH)₃ from their metals' oxides and water vapour were compared with measured ones, at 298 K and with r²SCAN's harmonic modes. HSE06's were 20% off (0.14 eV for each H₂O; a root mean square), within our bar of 0.2 eV, DD-PBE0's 19%, HISS's 18% and r²SCAN's 6%. HSE06's changes between metals were off by 97% of the measured changes (0.2 eV), which misses our bar of 50%, mostly as it binds GaOOH's water too weakly. The other hybrids' were about as far off, and r²SCAN's by 25%."], "members": [{"member": "In:Ga:Zn = 0:1:1, cooled at 10 K/ps", "note": "Over 8 of 8 sites, with a standard error of about 0.11.", "r²SCAN": -0.34, "HSE06": -0.35, "DD-PBE0": -0.37, "HISS": -0.41, "HSE06, relaxed": -0.35}, {"member": "In:Ga:Zn = 1:1:1, cooled at 10 K/ps", "note": "Over 8 of 8 sites, with a standard error of about 0.07.", "r²SCAN": -0.33, "HSE06": -0.33, "DD-PBE0": -0.35, "HISS": -0.4, "HSE06, relaxed": -0.33}, {"member": "In:Ga:Zn = 2:1:1, cooled at 10 K/ps", "note": "Over 8 of 8 sites, with a standard error of about 0.11.", "r²SCAN": -0.52, "HSE06": -0.53, "DD-PBE0": -0.54, "HISS": -0.6}, {"member": "In:Ga:Zn = 3:1:1, cooled at 10 K/ps", "note": "Over 8 of 8 sites, with a standard error of about 0.11.", "r²SCAN": -0.43, "HSE06": -0.48, "DD-PBE0": -0.5, "HISS": -0.61, "HSE06, relaxed": -0.48}, {"member": "In:Ga:Zn = 4:1:1, cooled at 10 K/ps", "note": "Over 7 of 7 sites, with a standard error of about 0.14.", "r²SCAN": -0.67, "HSE06": -0.71, "DD-PBE0": -0.72, "HISS": -0.82}, {"member": "In:Ga:Zn = 10:1:1, cooled at 30 K/ps", "note": "Over 6 of 7 sites, with a standard error of about 0.16.", "r²SCAN": -0.76, "HSE06": -0.73, "DD-PBE0": -0.73, "HISS": -0.78, "HSE06, relaxed": -0.73}], "agreement": {"margin": 0.22, "all methods": {"on_each_member's_sign": {"agree": 6, "disagree": 0}, "on_each_pair's_order": {"agree": 4, "disagree": 0, "too_close_to_tell": 11}}, "HSE06 against r²SCAN": {"on_each_member's_sign": {"agree": 6, "disagree": 0}, "on_each_pair's_order": {"agree": 6, "disagree": 0, "too_close_to_tell": 9}, "mean_difference": -0.0133, "mean_absolute_difference_as_percent_of_the_mean_size": 4.6, "mean_absolute_difference_in_changes_between_members_as_percent_of_their_mean_size": null}, "DD-PBE0 against r²SCAN": {"on_each_member's_sign": {"agree": 6, "disagree": 0}, "on_each_pair's_order": {"agree": 5, "disagree": 0, "too_close_to_tell": 10}, "mean_difference": -0.0267, "mean_absolute_difference_as_percent_of_the_mean_size": 7.2, "mean_absolute_difference_in_changes_between_members_as_percent_of_their_mean_size": null}, "HISS against r²SCAN": {"on_each_member's_sign": {"agree": 6, "disagree": 0}, "on_each_pair's_order": {"agree": 4, "disagree": 0, "too_close_to_tell": 11}, "mean_difference": -0.095, "mean_absolute_difference_as_percent_of_the_mean_size": 18.7, "mean_absolute_difference_in_changes_between_members_as_percent_of_their_mean_size": null}, "HSE06, relaxed against r²SCAN": {"on_each_member's_sign": {"agree": 4, "disagree": 0}, "on_each_pair's_order": {"agree": 3, "disagree": 0, "too_close_to_tell": 3}, "mean_difference": -0.0075, "mean_absolute_difference_as_percent_of_the_mean_size": 4.8, "mean_absolute_difference_in_changes_between_members_as_percent_of_their_mean_size": 18.1}}}]}